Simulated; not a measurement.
{"step": "OH* → H* + O*", "covered_by": "O*, 6 in the cell, or 5.8 a nm²", "face": "Ir(111)", "about": "Part of a network of reactions for the thermal atomic layer deposition of Ir on itself. The slab was cut from the crystal at rev-vdW-DF2's lattice (a = 3.859 Å), and is 11.1 Å thick, with its lowest 67% of atoms held. In rev-vdW-DF2's tests of this slab with Cl, CO and an adatom, a finer k-mesh than the energies' moved an energy of adsorption by up to 0.02 eV (1.0%), a wider cell (where the site was the same) by 0.05 eV (2.3%), and more held layers by 0.06 eV (2.9%), where the percentages are of those energies' mean size.", "method": "Plane-wave PAW DFT in our DFT code. rev-vdW-DF2 made the structures and vibrations, from starts that learned potentials proposed, and r²SCAN+rVV10, optB88-vdW and RPBE are single points on those structures. optB88-vdW is close kin to rev-vdW-DF2, so their agreement shows little. RPBE has no dispersion, so it binds large fragments too weakly, to the slab and to each other. A star marks what is adsorbed. Energies are electronic, with no zero-point energy unless they say so. PET-MAD ran with D3 dispersion. The slab is Ir96, with its lowest 64 atoms held, in a cell of 1.03 nm² by 27.5 Å, with a dipole correction. Its k-mesh is 2×2 shifted for structures and 3×3 shifted for energies, which are extrapolated from a Gaussian smearing of 0.2 eV. Each energy had a search for lower electronic states. rev-vdW-DF2's also tested for a magnet, and the other methods have spin only where it found one. In a bond or a structure the slab's atoms are marked (s) and the layer's (l), and z is from the slab's highest atom under the layer alone. Atoms count as bonded within 1.22 times the sum of their covalent radii plus 0.1 Å, and hollows of different stacking aren't told apart. Wavenumbers are with the slab held still, so by the reduced mass the stretch of a bond to one of its atoms is too low, by up to about half where that atom is much the lighter. The layer is held still too, so the stretch of a heavy atom's bond to one of its light atoms can be several times too low. The layer's copies are spectators, and whatever the equation names is added to them. Every structure has that same count, which stay whole on the slab but are arranged anew, and its energy is taken against the layer alone, as its own search arranged it, which needn't be the lowest way. What is added can squeeze the spectators into the rest of a small cell, which can cost more than on a wide face at this coverage. Only a metal atom that is added, bare or in a complex, may bond to spectators, and not if one of its ligands is their like. Any other bond to one counts as another species, and so as another step. Whether such a layer would form, or last at a process's temperature, isn't tested here. Each reactant and product is at its lowest found, in a cell of its own with the whole layer.", "the_layer_alone_in_rev-vdW-DF2": {"copies_by_their_bonds": {"O to 3 Ir": 6}}, "search": "The learned potential PET-MAD began 18 scans and 40 guesses with the bonds half made, tried tops in 112 further arrangements of the spectators, and refined the lowest. DFT tried 3 of its lowest paths, and a lower one may exist. Moves between sites, of the spectators too, are taken to be faster than the step.", "known_errors": ["Against 15 barriers of small molecules on Ru, Rh, Ir and NiAl, derived from measurements (three are those of functionals that match molecular beams, one of them RPBE), the mean absolute error was 0.41 eV (46% of the mean size) in rev-vdW-DF2, 0.50 (55%) in r²SCAN+rVV10, 0.35 (39%) in optB88-vdW and 0.16 (18%) in RPBE. On average rev-vdW-DF2 put the 7 from the gas 0.56 eV (77%) too low, the 5 splittings on the surface 0.29 eV (31%) too low and the 3 recombinations 0.28 eV (22%) too high. In rev-vdW-DF2, 29 differences between them of over 0.2 eV (0.87 on average) were 58% off, and 86% had the right sign. So rev-vdW-DF2 missed our pass mark (0.2 eV and 25%, with differences under 50% off and 85% right in sign). RPBE met it. Trends between faces are barely tested. No measured case had a halogen, a precursor or a large ligand, or was on Mo or a silicide.", "That check is of clean faces. Among spectators only two values were checked, water's binding among O on Ru and CO's barrier to burning among O on Rh (with 0.44 of a layer, against the measured 0.5), and the mean absolute error was 0.18 eV (20% of the mean size) in rev-vdW-DF2, 0.33 (37%) in r²SCAN+rVV10, 0.18 (21%) in optB88-vdW and 0.27 (30%) in RPBE. These are too few for a pass.", "A lower arrangement may exist. A fragment that is no step's reactant has seldom had such a start.", "Of 161 random states and tops on covered faces, a search twice as long from another seed found one lower by over 0.1 eV for 29 (18%), by 1.12 eV at most, and only a higher one for 25. It found one for 1 of the 2 that had none.", "In 14 random cases with no spin in the narrower cells, VASP's r²SCAN+rVV10 gave the saddles' heights over their two ends within 0.008 eV of this program's on average (1.0% of their mean size), and 0.04 eV at worst."], "outcome": "The top is a saddle that was converged on DFT's forces, with a negative curvature along its mode. DFT relaxations from its two sides gave the structures before and after it. Those could stop at 0.05 eV/Å, so either may be a shelf and no true minimum.", "top_above_the_reactants_eV": {"covered": {"rev-vdW-DF2": 1.4, "r²SCAN+rVV10": 1.49, "optB88-vdW": 1.48, "RPBE": 1.51, "range": "0.11 eV, 7% of their mean size (0.09 eV without RPBE)"}, "clean": {"rev-vdW-DF2": 0.92, "r²SCAN+rVV10": 1.03, "optB88-vdW": 0.96, "RPBE": 0.97}}, "top_above_the_products_eV": {"covered": {"rev-vdW-DF2": 1.22, "r²SCAN+rVV10": 1.41, "optB88-vdW": 1.26, "RPBE": 1.15, "range": "0.26 eV, 21% of their mean size (0.19 eV without RPBE)"}, "clean": {"rev-vdW-DF2": 1.18, "r²SCAN+rVV10": 1.33, "optB88-vdW": 1.21, "RPBE": 1.17}}, "reaction_energy_eV": {"covered": {"rev-vdW-DF2": 0.18, "r²SCAN+rVV10": 0.08, "optB88-vdW": 0.23, "RPBE": 0.36, "range": "0.28 eV, 132% of their mean size (0.15 eV without RPBE)", "signs": "agree"}, "clean": {"rev-vdW-DF2": -0.26, "r²SCAN+rVV10": -0.29, "optB88-vdW": -0.25, "RPBE": -0.2}}, "rise_of_the_top_from_the_clean_face_eV": {"rev-vdW-DF2": 0.45, "r²SCAN+rVV10": 0.46, "optB88-vdW": 0.48, "RPBE": 0.48, "range": "0.03 eV, 6% of their mean size (0.03 eV without RPBE)", "signs": "agree"}, "rates": {"about": "By transition-state theory, at kT/h over the highest in free energy of the top and the two sides, with no tunnelling, diffusion or count of equivalent paths. Where two fragments meet, a constant is per site, and is to be multiplied by both coverages. The adsorbate's atoms vibrate harmonically on a rigid slab, with imaginary modes and those under 50 cm⁻¹ raised to that, which understates the entropy of what is loosely bound. They leave out the layer's own vibrations and the entropy of its arrangements.", "°C": [200, 300, 400], "forward": {"rev-vdW-DF2_zero_point_change_to_the_top_eV": -0.16, "rev-vdW-DF2_prefactor_over_the_top_at_300_°C_per_s": "2.5e+12", "log10_rate_constant_per_s": {"rev-vdW-DF2": [-0.9, 1.5, 3.1], "r²SCAN+rVV10": [-1.8, 0.7, 2.4], "optB88-vdW": [-1.8, 0.7, 2.5], "RPBE": [-2.1, 0.5, 2.3], "range": [1.2, 1.0, 0.8], "range_without_RPBE": [0.9, 0.8, 0.7]}}, "backward": {"rev-vdW-DF2_zero_point_change_to_the_top_eV": -0.08, "rev-vdW-DF2_prefactor_over_the_top_at_300_°C_per_s": "1.2e+13", "log10_rate_constant_per_s": {"rev-vdW-DF2": [0.9, 3.1, 4.6], "r²SCAN+rVV10": [-1.1, 1.4, 3.2], "optB88-vdW": [0.5, 2.8, 4.3], "RPBE": [1.7, 3.7, 5.2], "range": [2.8, 2.3, 2.0], "range_without_RPBE": [2.0, 1.7, 1.4]}}}, "in_rev-vdW-DF2": {"apart": {"OH*": "O to 1 Ir", "H*": "H to 1 Ir", "O*": "O to 3 Ir"}, "along_the_path": {"before": {"eV_against_the_top_on_the_structures_mesh": -1.04, "parting_O1–H2_Å": 0.98, "bonded": "O to 2 Ir"}, "top": {"eV_against_the_top_on_the_structures_mesh": 0.0, "parting_O1–H2_Å": 1.49, "bonded": "O to 2 Ir; H to 1 Ir"}, "after": {"eV_against_the_top_on_the_structures_mesh": -0.96, "parting_O1–H2_Å": 3.1, "bonded": "O to 3 Ir; H to 1 Ir"}}, "at_the_top": {"bonds_to_the_slab_Å": {"O1–Ir(s)": [2.05, 2.05], "H2–Ir(s)": [1.72]}, "bader_charge_e": -0.54, "bader_charges_e": {"O1": -0.72, "H2": 0.19}, "work_function_eV": {"the_layer_alone": 6.13, "with_it": 6.27}, "wavenumbers_cm-1": "1135i 259 278 522 685 1313", "to_the_nearest_spectators_Å": ["O1–O(l) 3.43", "H2–O(l) 3.74", "O1–O(l) 4.28"], "structure_Å": "O1 0.00 0.00 1.46; H2 -1.26 -0.78 1.34; Ir(s) 0.69 -1.12 -0.10; Ir(s) -0.67 1.15 -0.10; Ir(s) -2.06 -1.22 -0.12; O(l) 2.09 2.72 1.22; O(l) -4.80 0.44 1.25; O(l) 0.66 -4.22 1.24"}}, "run_times": ["a search for a fragment's layers with the learned potential PET-MAD (114 atoms): 1,346 s on 16 vCPUs (AMD EPYC).", "anneals by molecular dynamics, and relaxations with a learned potential, and not DFT (102 atoms): 136 s on one shared H100.", "relaxations with a learned potential, and not DFT (102 atoms): 1 s on one shared H100.", "rev-vdW-DF2 relaxation of a slab in our DFT code, 4 runs (102 atoms): 75 to 103 s each on 16 vCPUs (AMD EPYC).", "rev-vdW-DF2 single point on a slab in our DFT code, with a search for lower electronic states, 3 runs (102 to 104 atoms): 43 to 417 s each on 16 vCPUs (AMD EPYC).", "a search for a fragment's poses with the learned potential PET-MAD (98 atoms): 75 s on 16 vCPUs (AMD EPYC).", "a search for a step's saddles with the learned potential PET-MAD, 2 runs (98 to 104 atoms): 519 to 627 s each on 16 vCPUs (AMD EPYC).", "a search for a fragment's poses among spectators with the learned potential PET-MAD (104 atoms): 130 s on 16 vCPUs (AMD EPYC).", "rev-vdW-DF2 search for a saddle and its ends in our DFT code, with the learned potential PET-MAD choosing the steps (104 atoms): 844 s on 16 vCPUs (AMD EPYC).", "r²SCAN+rVV10 single point on a slab in our DFT code, with a search for lower electronic states, 2 runs (102 to 104 atoms): 228 to 354 s each on 16 vCPUs (AMD EPYC).", "optB88-vdW single point on a slab in our DFT code, with a search for lower electronic states, 2 runs (102 to 104 atoms): 58 to 60 s each on 16 vCPUs (AMD EPYC).", "RPBE single point on a slab in our DFT code, with a search for lower electronic states, 2 runs (102 to 104 atoms): 51 to 61 s each on 16 vCPUs (AMD EPYC).", "rev-vdW-DF2 force constants of an adsorbate by finite differences in our DFT code (104 atoms): 304 s on 16 vCPUs (AMD EPYC)."]}